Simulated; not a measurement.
{"formula": "Sr5In2As", "space_group": "I4/mcm", "property": "relaxed structure and formation energy", "method": {"name": "r²SCAN", "program": "dft", "known_error": "On alloys and other crystals with few anions or none in our tests, it missed measured formation enthalpies by 0.05 eV per atom and volumes by 1.5% on average. Its competing phases and elements may have used any of our builds. Put on one zero, their energies agreed within 0.13 meV per atom in nine of ten, but about one magnetic run in fifty ended in another state."}, "notes": ["A learned potential took the relaxation's first steps, and DFT finished it. No distortion of lower symmetry was looked for, except any that an order of spins or orbitals brings, so the crystal may be unstable against one.", "A label such as Sr1 counts that element's sites, in the structure's order.", "Our list of phases has no other structure of this formula, so none was compared."], "values": {"formation_energy_eV_per_atom": -0.637, "energy_above_hull_meV_per_atom": 98, "cohesive_energy_eV_per_atom": 2.72, "band_gap_eV": 0.0, "states_at_fermi_level_per_eV_per_atom": null, "unenhanced_sommerfeld_coefficient_mJ_per_K2_per_mol_of_atoms": null, "density_g_per_cm3": 4.27, "volume_Å3_per_atom": 36.12, "magnetic_order": "antiferromagnetic", "kind_of_order_is_decided_in_this_method": true, "net_moment_μB_per_formula_unit": 0.0, "dimensions_of_bonding": 3, "is_polar": false, "nearest_neighbours_Å": {"In–In": 2.89, "Sr–In": 3.31, "Sr–As": 3.49}, "neighbours": {"Sr1": "4 In at 3.31 Å, 8 Sr at 3.99 Å and 2 As at 4.16 Å", "Sr2": "2 As at 3.49 Å, 3 In (1 at 3.50 and 2 at 3.55 Å) and 4 Sr (1 at 3.74, 2 at 3.99 and 1 at 4.06 Å)", "In": "1 In at 2.89 Å and 8 Sr (2 at 3.31, 2 at 3.50 and 4 at 3.55 Å)", "As": "10 Sr (8 at 3.49 and 2 at 4.16 Å)"}, "lowest_mixture_of_other_formulas": [{"formula": "Sr3In2", "space_group": "C2/c", "share_of_atoms": 0.525, "formation_energy_eV_per_atom": -0.484, "structure_is_by_analogy": true}, {"formula": "Sr5As3", "space_group": "P6_3/mcm", "share_of_atoms": 0.333, "formation_energy_eV_per_atom": -1.277, "structure_is_from": "the Materials Project"}, {"formula": "Sr28In11", "space_group": "Imm2", "share_of_atoms": 0.141, "formation_energy_eV_per_atom": -0.388, "structure_is_from": "the Materials Project"}], "energy_above_that_mixture_meV_per_atom": 98}, "structure": {"cell": {"a": 8.333, "c": 16.645}, "sites": [["Sr", "4c", 0, 0, 0], ["Sr", "16l", 0.1721, 0.6721, 0.1521], ["In", "8h", 0.3776, 0.8776, 0], ["As", "4a", 0, 0, 0.25]], "relaxed_in": "r²SCAN", "before_relaxation": {"source": "a guess, made by putting other elements into a known structure and scaling its cell", "space_group": "I4/mcm", "cell": {"a": 8.507, "c": 15.819}, "sites": [["Sr", "4c", 0, 0, 0], ["Sr", "16l", 0.1729, 0.6729, 0.1395], ["In", "8h", 0.3902, 0.8902, 0], ["As", "4a", 0, 0, 0.25]]}}, "notes_on_the_results": {"notes": ["The hull is built from a list of measured and predicted phases of these elements, in the same method. Most of those were relaxed by a learned potential and then loosely by DFT, which in a few left the potential's cell as it was. Unlike the crystal, the competing phases and elements weren't searched for opposed orders of spins that no one atom holds, which could lower some of them.", "The formation energy is relative to fcc Sr (ferromagnetic in r²SCAN, unlike the real metal; the moments lower that metal by about 8 meV per Sr atom), tetragonal In and black As (not its usual form).", "Each spin is spread over several atoms or lies between them. The spin density's absolute value adds up to 0.88 μB per formula unit, and the moments within atomic spheres, without their signs, to 0.21. The state that counts as parallel spins has a net moment of 0.86 μB per formula unit. DFT often gives a metal weak moments that the real one lacks, so this one's may not be real.", "No value is given for the states at the Fermi level or the Sommerfeld coefficient, since the states vary too steeply with energy there for an average to describe them."]}, "run_times": {"relaxation_and_ground_state": ["The learned potential PET-MAD, first guess at the structure, which DFT may not use (16 atoms): 14 s on 4 vCPUs (AMD EPYC).", "r²SCAN single point, 2 runs (16 atoms): 19 s (16 k-points, spin-polarised) and 25 s (75 k-points, light settings) on 4 vCPUs (Intel Xeon).", "r²SCAN single point, 9 runs (spin-polarised, light settings): from 12 s to 60 s (both of those: 16 atoms, 75 k-points) on 16 vCPUs, summing to 3.8 min.", "r²SCAN relaxation, 5 runs (16 atoms): from 9 s (147 k-points, 2 steps) to 75 s (75 k-points, spin-polarised, 8 steps) on 16 vCPUs, summing to 2.5 min.", "r²SCAN single point, 18 runs (spin-polarised): from 17 s (16 atoms, 32 k-points, light settings) to 66 min (32 atoms, 108 k-points) on 16 vCPUs (Intel Xeon), summing to 83 min.", "r²SCAN relaxation (32 atoms, 72 k-points, spin-polarised, 5 steps): 2.4 min on 16 vCPUs (Intel Xeon).", "r²SCAN single point with band energies (32 atoms, 72 k-points, bands at 43 k-points, spin-polarised): 3.6 min on 16 vCPUs (Intel Xeon).", "Together these used 25 vCPU-hours."]}}